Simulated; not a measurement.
{"fragment": "cyclo[CCHCHCHCHCH]", "formula": "C6H5", "face": "Rh(111)", "about": "Part of a network of reactions for the thermal atomic layer deposition of Rh on itself. The slab was cut from the crystal at rev-vdW-DF2's lattice (a = 3.811 Å), and is 6.6 Å thick, with its lowest 50% of atoms held. In rev-vdW-DF2's tests of this slab with Cl, CO and an adatom, a finer k-mesh than the energies' moved an energy of adsorption by up to 0.01 eV (0.6%), a wider cell (where the site was the same) by 0.04 eV (2.1%), and more held layers by 0.06 eV (3.0%), where the percentages are of those energies' mean size. The clean slab has no moment in rev-vdW-DF2, but r²SCAN+rVV10 has a magnetic state that is 3 meV an atom lower, which isn't used.", "method": "Plane-wave PAW DFT. rev-vdW-DF2 made the structures and vibrations, from starts that learned potentials proposed, and r²SCAN+rVV10, optB88-vdW and RPBE are single points on those structures. optB88-vdW is close kin to rev-vdW-DF2, so their agreement shows little, and RPBE has no dispersion, so it binds large fragments too weakly. A star marks what is adsorbed. Each fragment is alone in its cell on a clean face, where a film that grows is crowded and rough. Energies are electronic, with no zero-point energy unless they say so. The slab is Rh64, with its lowest 32 atoms held, in a cell of 1.01 nm² by 22.5 Å, with a dipole correction. Its k-mesh is 2×2 shifted for structures and 3×3 shifted for energies, which are extrapolated from a Gaussian smearing of 0.2 eV. Each energy had a search for lower electronic states. rev-vdW-DF2's also tested for a magnet, and the other methods have spin only where it found one. Free molecules and solids were relaxed in rev-vdW-DF2 too, in cells and meshes of their own, and each method has one cutoff for them and the slab. Atoms count as bonded within 1.22 times the sum of their covalent radii plus 0.1 Å, and hollows of different stacking aren't told apart. Wavenumbers are with the slab held still, so by the reduced mass the stretch of a bond to one of its atoms is too low, by up to about half where that atom is much the lighter.", "search": "The learned potential PET-MAD relaxed 112 starts, which were made by docking it at random sites. It then tried 96 changes to the lowest. Another learned potential relaxed 144 more starts. DFT relaxed 4 of the proposed structures.", "known_errors": ["Against 9 binding energies of H, O and small molecules on Ru, Rh and Ir, derived from measurements, the mean absolute error was 0.33 eV (29% of the mean size) in rev-vdW-DF2, 0.49 (43%) in r²SCAN+rVV10, 0.33 (29%) in optB88-vdW and 0.29 (25%) in RPBE. In rev-vdW-DF2, all of them were too strong. RPBE's error is mostly that of NH₃ and two alkanes, which it binds too weakly or not at all. In rev-vdW-DF2, 7 differences between them of over 0.2 eV (0.61 on average) were 25% off, and 100% had the right sign. So rev-vdW-DF2 missed our pass mark (0.2 eV and 25%, with differences under 50% off and 85% right in sign). Trends between faces are barely tested. No measured case had a halogen, a precursor or a large ligand, or was on Mo or a compound.", "A random 75 early fragments were searched again, about three times as hard and from another seed. In rev-vdW-DF2 that found a state over 0.1 eV lower (3% of a mean formation energy) in 6 of them, by at most 0.8 eV. The larger ones among them had had about 50 to 65 starts on PET-MAD, where later ones have 112."], "first_starts_that_became_something_else_on_PET-MAD": {"cyclo[CCCHCHCHCH]* + H*": 4, "cyclo[CCHCCHCHCH]* + H*": 3, "cyclo[CCHCHCCHCH]* + H*": 2, "CHCHCHCHCC* + H*": 1, "others": 1}, "formation_energy_eV": {"reaction": "6 CH4(g) → cyclo[CCHCHCHCHCH]* + 9.5 H2(g)", "rev-vdW-DF2": 5.12, "r²SCAN+rVV10": 5.66, "optB88-vdW": 5.25, "RPBE": 7.46, "range": "2.34 eV, 40% of their mean size (0.54 eV without RPBE)", "signs": "agree"}, "in_rev-vdW-DF2": {"bonded": "C to 3 Rh; C to 1 Rh (×5)", "bonds_to_the_slab_Å": {"C1–Rh(s)": [1.98, 2.48, 2.48], "C2–Rh(s)": [2.1], "C4–Rh(s)": [2.28], "C6–Rh(s)": [2.17], "C8–Rh(s)": [2.28], "C10–Rh(s)": [2.1]}, "own_bonds_Å": {"C1–C2": 1.46, "C2–C4": 1.43, "C4–C6": 1.46, "C6–C8": 1.46, "C1–C10": 1.46, "C8–C10": 1.43}, "bader_charge_e": -0.24, "bader_charges_e": {"C1": -0.17, "C2": -0.08, "C4": -0.07, "C6": -0.07, "C8": -0.07, "C10": -0.08}, "work_function_eV": {"clean": 5.43, "with_it": 4.51}, "d_band_centre_of_the_bonded_atoms_when_clean_eV": -1.77, "largest_move_of_a_slab_atom_Å": 0.16, "wavenumbers_cm-1": "96 149 153 283 312 399 469 508 542 570 626 755 777 792 853 869 885 938 949 957 1084 1102 1175 1281 1324 1327 1359 1390 3018 3036 3038 3052 3054", "poses_and_their_eV_above_it_on_the_structures_mesh": [["C to 3 Rh; C to 1 Rh (×5)", 0.0], ["C to 3 Rh; C to 1 Rh (×5)", 0.06], ["C to 2 Rh (×2); C to 1 Rh (×4)", 0.58]], "structure_Å": "C1 0.00 0.00 1.74; C2 1.18 0.75 2.13; H3 1.10 1.79 2.47; C4 2.42 0.04 2.22; H5 3.32 0.57 2.57; C6 2.47 -1.42 2.17; H7 3.32 -1.90 2.67; C8 1.19 -2.12 2.22; H9 1.18 -3.15 2.58; C10 -0.05 -1.40 2.13; H11 -0.99 -1.85 2.47; Rh(s) 1.77 0.61 0.11; Rh(s) 0.36 -1.84 0.11; Rh(s) -1.03 0.59 0.15; Rh(s) 3.08 -1.78 0.12"}, "run_times": ["a search for a fragment's poses with the learned potential PET-MAD (75 atoms): 464 s on 16 vCPUs (AMD EPYC).", "relaxations with a learned potential, and not DFT (75 atoms): 9 s on one shared H100.", "rev-vdW-DF2 relaxation of a slab, 5 runs (64 to 75 atoms): 27 to 133 s each on 16 vCPUs (AMD EPYC).", "rev-vdW-DF2 single point on a slab, with a search for lower electronic states, 3 runs (64 to 75 atoms): 21 to 290 s each on 16 vCPUs (AMD EPYC).", "r²SCAN+rVV10 single point on a slab, with a search for lower electronic states, 2 runs (64 to 75 atoms): 103 to 171 s each on 16 vCPUs (AMD EPYC).", "optB88-vdW single point on a slab, with a search for lower electronic states, 2 runs (64 to 75 atoms): 43 to 60 s each on 16 vCPUs (AMD EPYC).", "RPBE single point on a slab, with a search for lower electronic states, 2 runs (64 to 75 atoms): 26 to 62 s each on 16 vCPUs (AMD EPYC).", "rev-vdW-DF2 force constants of an adsorbate by finite differences in the DFT code, 2 runs (75 atoms): 579 to 624 s each on 16 vCPUs (AMD EPYC)."]}